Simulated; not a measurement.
{"formula": "TmSb", "space_group": "Fm-3m", "property": "relaxed structure and formation energy", "method": {"name": "r²SCAN+rVV10", "program": "our DFT code", "known_error": "On compounds with a large volume per atom in our tests, it missed measured formation enthalpies by 0.06 eV per atom and volumes by 1.7% on average. Its competing phases and elements may have used one too. Put on one zero, their energies agreed within 0.13 meV per atom in nine of ten, but about one magnetic run in fifty ended in another state."}, "notes": ["A learned potential took the relaxation's first steps, and DFT finished it. No distortion of lower symmetry was looked for, except any that an order of spins or orbitals brings, so the crystal may be unstable against one.", "The values with spin–orbit coupling rest on a further run, with no atom moved. All the others leave it out. The coupling's change in the states at the Fermi level is from a coarse mesh of k-points, which in our tests left it up to 0.06 per eV per atom off.", "The hull is built from a list of measured and predicted phases of these elements, in the same method. Most of those were relaxed by a learned potential and then loosely by DFT, which in a few left the potential's cell as it was.", "The states at the Fermi level are averaged over about 0.1 eV.", "Our list of phases has no other structure of this formula, so none was compared.", "Tm is calculated as trivalent, with its 4f electrons held in the core, so their moment and levels are left out. Its PAW file is pslibrary's, regenerated with an added f projector that was set by agreement with VASP.", "Its values with spin–orbit coupling are our DFT code's without it, plus the changes that VASP finds in r²SCAN, since our DFT code can't add it with our PAW files that hold 4f electrons in the core."], "values": {"formation_energy_eV_per_atom": -1.315, "energy_above_hull_meV_per_atom": 0, "band_gap_eV": 0.0, "states_at_fermi_level_per_eV_per_atom": 0.11, "unenhanced_sommerfeld_coefficient_mJ_per_K2_per_mol_of_atoms": 0.26, "density_g_per_cm3": 8.58, "volume_Å3_per_atom": 28.13, "magnetic_order_without_4f_moments": "none", "formation_energy_with_spin_orbit_eV_per_atom": -1.313, "band_gap_with_spin_orbit_eV": 0.0, "states_at_fermi_level_with_spin_orbit_per_eV_per_atom": 0.11, "dimensions_of_bonding": 3, "is_polar": false, "nearest_neighbours_Å": {"Tm–Sb": 3.04}, "neighbours": {"Tm": "6 Sb at 3.04 Å [octahedron]", "Sb": "6 Tm at 3.04 Å [octahedron]"}, "lowest_mixture_of_other_formulas": [{"formula": "Tm4Sb3", "space_group": "I-43d", "share_of_atoms": 0.7, "formation_energy_eV_per_atom": -1.102, "structure_is_by_analogy": true}, {"formula": "TmSb2", "space_group": "Cmce", "share_of_atoms": 0.3, "formation_energy_eV_per_atom": -0.811, "structure_is_by_analogy": true}], "energy_above_that_mixture_meV_per_atom": -300}, "measured": ["Measured at an unlisted temperature: a = 6.083 Å (Wyckoff, Crystal Structures, volume 1, 1963; COD 9008752). The relaxed volume is the same.", "Measurements find no magnetic order, at 4.2 K, by magnetic susceptibility (Guertin et al., Physical Review B, 1975). The calculation holds the 4f electrons of Tm in the core, and so leaves out their moments.", "Measured: volume 29.65 Å³/atom (diffraction).", "Measured: volume 28.14 Å³/atom (diffraction)."], "structure": {"cell": {"a": 6.083}, "sites": [["Tm", "4a", 0, 0, 0], ["Sb", "4b", 0.5, 0.5, 0.5]], "relaxed_in": "r²SCAN+rVV10", "before_relaxation": {"source": "a measured one from the Crystallography Open Database", "space_group": "Fm-3m", "cell": {"a": 6.083}, "sites": [["Tm", "4a", 0, 0, 0], ["Sb", "4b", 0.5, 0.5, 0.5]]}}, "notes_on_the_results": {"notes": ["The formation energy is relative to hcp Tm (with weak ferromagnetic 5d moments in r²SCAN+rVV10; another order or stacking of that metal may lie slightly lower) and rhombohedral Sb.", "The relaxed crystal is itself among the listed phases, one from the Materials Project, and the Materials Project or the COD lists a sample in its space group.", "Formation energies here have false steps from one lanthanide to the next. The energy above the hull mostly cancels these steps. These calculations overstate the lanthanides' contraction. In our r²SCAN tests against measured cells, insulators' volumes were typically 2% too large with Pr or Nd and 1 to 2% too small with Dy to Tm, against 0.5% too large with Y, La or Lu.", "No lower state came from starting with parallel spins.", "Its electrons could fill whole bands, but these overlap the next by at least 1.06 eV.", "In r²SCAN+rVV10 the crystal came out without moments, but a metal with much Tm can have a lower state with weak 5d moments, as the element has. Its formation energy, and any height above the hull, would then be slightly too high."]}, "run_times": {"relaxation_and_ground_state": ["Our DFT code, r²SCAN+rVV10 single point, 4 runs (2 atoms): from 5 s (1,024 k-points, light settings) to 6 s (1,024 k-points, spin-polarised, light settings) on 4 vCPUs (AMD EPYC), summing to 22 s.", "Our DFT code, r²SCAN+rVV10 relaxation, 2 runs (2 atoms, 4 steps): 6 s (12×12×12 k-mesh) and 11 s (16×16×16 k-mesh) on 4 vCPUs (AMD EPYC).", "Our DFT code, r²SCAN+rVV10 single point with band energies (2 atoms, 9×9×9 k-mesh, bands at 132 k-points): 6 s on 4 vCPUs (AMD EPYC)."]}}